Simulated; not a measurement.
{"material": "amorphous SiO₂/largely crystalline HfO₂ with an oxide layer of 50% Ge and 50% Y", "family": "dipole layers between amorphous silica and largely crystalline hafnia", "design": {"dopant": "Y", "codopant": "Ge", "share": 50}, "added_cations_1e14_per_cm2": {"Ge": 3.63, "Y": 3.63}, "method": "Learned potentials made this structure. NEP89 quenched the two films, and PET-MAD relaxed them, and then, with every mass set to 25 u, melted the middle of the stack at 5000 K, held it at 3200 K for 4.5 ps, cooled it to 1400 K in 9 ps and then to 100 K, and relaxed it. r²SCAN at 500 eV (PAW, Γ point, dipole correction) then relaxed it for up to 12 steps, towards 0.12 eV/Å. Atoms tagged 0 stayed where the potentials put them, and those tagged 2 moved as one body. The undoped stacks' and crystalline oxides' values were calculated beforehand in the DFT code, with the same PAW files. A threshold shift is the vacuum step of a blank, which is the same stack with a layer of HfO₂, less this stack's.", "check_against_measurements": "This method missed its check: for six elements, differences between mean shifts were 0.32 V off, where 0.25 was allowed and predicting no change gives 0.44. That supports a large change's direction, and not its size. The other quantities are unchecked. No measured shift was compared for Ge. Measured with Y alone, in other stacks: −0.14 V for 0.1 nm of its oxide, and −0.22 V for 0.7 nm (Zheng et al., IEEE Transactions on Electron Devices, 2022).", "limits": "There is no silicon channel, gate metal or fixed charge, and the layer was put at the interface by hand. The potentials have no explicit long-range electrostatics. PET-MAD's energies favour large dipoles more than r²SCAN's do, so it probably exaggerates differences between layers. The slab's free faces can set its gap. The melt's height is fixed by an assumed volume for each oxide, which the added thickness mostly repeats.", "note": "This is one small glass. Its step scatters from glass to glass by 0.6 to 1.2 V, depending on the layer, so only the mean of many is a prediction. A state's shares are as the DFT code divides it among the atoms, and another division would give other shares.", "zero_of_the_shifts": "The blank only adds HfO₂ to HfO₂, which should shift nothing, yet its vacuum step lies 0.26 ± 0.05 V from that of the stack with no layer, for an unknown cause. So the zero of these shifts is unsure by about that much, and those from the blank were mostly more negative than the measured ones. This layer's mean shift is negative from the blank and positive from the stack with no layer, so the calculation doesn't show which way it moves a threshold.", "threshold_shift_of_all_cells_V": {"mean": -0.162, "standard_error": 0.073, "cells": 127, "mean_from_the_stack_with_no_layer": 0.098}, "r2SCAN": {"vacuum_step_hafnia_less_silica_eV": -1.954, "slab_gap_eV": 3.711, "highest_filled_state_shares": {"Si": 0.02, "O": 0.96, "Hf": 0.0, "Y": 0.02, "Ge": 0.0}, "lowest_empty_state_shares": {"Si": 0.0, "O": 0.44, "Hf": 0.47, "Y": 0.0, "Ge": 0.08}, "threshold_shift_V": 0.328, "largest_force_left_eV_per_angstrom": 0.21, "dopants": {"Ge": {"effective_coordination_number": 4.44, "oxygen_bond_angstrom": 1.804, "share_of_its_oxygens_on_Si": 0.11, "share_of_its_oxygens_on_Hf": 0.78}, "Y": {"effective_coordination_number": 4.46, "oxygen_bond_angstrom": 2.238, "share_of_its_oxygens_on_Si": 0.33, "share_of_its_oxygens_on_Hf": 0.6}}, "Si_O_Si_bridges": 45, "oxygens_on_one_Si": 6, "O_O_bonds": 0}, "structure_from_the_learned_potentials": {"cell_angstrom": [10.5, 10.5, 29.0], "elements": "Si Si O O Si O O Si O Si Si Si O O O O Si Si O O O O Si O O O O O Si O Si O O O O O Si O Si O Si O O O O O O O O O Si O Si Si Si Si O Si O O O O O Si Si O O O O O O Si O O O O O O Hf O O O O O Hf O O Hf O Hf O O Hf O O O Hf Hf O Hf Hf O O Hf O O O O Hf Hf O Hf Hf Hf O O O O Hf O O O O O O O Hf O Hf Hf O O Hf O O O O Hf Hf Hf O Hf O O Y O O Y O O O O O Ge Ge O Y O O O O O O Y Ge Ge", "tags": "1001111011100101110100101010010110101001110001111110100011100001001110101122122121122222211111211212222112122221212111122211111121222121212111221111111111111111111111", "positions_angstrom": [[6.489, 4.662, 12.288], [10.06, 7.42, 6.205], [2.42, 7.739, 7.344], [3.438, 7.904, 9.635], [0.004, 1.196, 14.062], [0.668, 3.561, 9.281], [6.808, 5.059, 10.689], [6.4, 3.985, 6.752], [5.477, 10.205, 10.581], [2.464, 1.588, 11.955], [9.13, 0.947, 11.645], [7.18, 6.887, 5.899], [9.618, 8.591, 7.257], [6.087, 10.348, 13.218], [2.889, 2.609, 8.268], [0.495, 9.482, 9.508], [10.087, 3.438, 10.455], [7.809, 4.682, 9.468], [6.654, 5.325, 5.809], [10.242, 4.848, 11.281], [2.307, 5.9, 5.548], [6.117, 7.909, 5.168], [3.617, 4.502, 11.385], [0.992, 3.598, 6.742], [4.196, 4.252, 9.888], [8.722, 7.001, 5.339], [1.012, 6.581, 9.692], [6.251, 1.048, 8.315], [8.091, 9.01, 7.622], [4.828, 4.722, 12.414], [3.432, 8.661, 8.194], [2.122, 0.829, 10.536], [9.863, 10.003, 11.765], [0.709, 1.144, 8.189], [8.582, 3.347, 9.929], [4.889, 4.062, 7.321], [10.074, 6.202, 10.353], [2.571, 5.163, 8.022], [4.986, 8.916, 5.793], [1.606, 8.349, 11.456], [1.562, 0.149, 9.154], [9.645, 7.574, 11.102], [0.806, 8.001, 5.301], [0.138, 6.085, 6.966], [6.625, 2.439, 6.17], [4.037, 8.774, 12.429], [7.78, 0.913, 10.759], [6.218, 7.961, 16.476], [9.098, 1.393, 13.199], [8.903, 5.88, 9.296], [2.287, 7.173, 10.525], [2.778, 10.134, 8.186], [0.128, 8.856, 10.966], [1.266, 2.675, 8.076], [3.678, 4.028, 8.388], [6.469, 0.862, 6.691], [2.839, 5.938, 11.405], [4.92, 10.136, 12.149], [6.84, 3.141, 12.631], [7.447, 4.266, 7.951], [7.717, 10.283, 6.634], [4.834, 8.659, 7.4], [3.55, 8.438, 5.107], [6.764, 0.2, 9.685], [1.484, 5.181, 6.796], [7.299, 7.582, 7.384], [2.678, 3.206, 11.771], [7.69, 9.475, 9.117], [4.354, 3.066, 15.194], [5.354, 0.035, 5.766], [3.928, 0.97, 12.401], [2.321, 7.546, 5.729], [5.688, 3.818, 20.044], [4.865, 0.442, 15.906], [3.848, 4.402, 23.842], [6.294, 7.896, 23.89], [7.922, 0.921, 20.244], [6.614, 6.144, 22.078], [7.73, 0.896, 22.358], [10.288, 8.112, 19.634], [3.893, 6.141, 21.882], [8.999, 7.929, 15.23], [2.031, 9.694, 18.805], [9.147, 9.644, 21.881], [7.731, 4.395, 22.364], [9.101, 7.897, 23.839], [3.847, 0.897, 23.833], [2.482, 7.893, 22.36], [6.289, 0.892, 23.883], [0.552, 4.671, 17.222], [5.042, 9.533, 18.24], [7.961, 2.896, 17.995], [9.022, 9.716, 19.767], [7.834, 7.924, 20.274], [9.095, 0.898, 23.834], [5.094, 7.776, 20.113], [0.481, 8.294, 15.219], [10.395, 6.144, 23.467], [2.63, 7.554, 20.108], [2.482, 4.396, 22.364], [5.147, 9.642, 23.461], [6.612, 2.646, 22.076], [1.367, 9.645, 22.08], [6.62, 4.378, 18.36], [9.437, 0.967, 17.221], [6.293, 4.391, 23.893], [10.266, 1.98, 11.089], [9.141, 2.65, 21.882], [5.144, 6.143, 23.469], [2.479, 0.896, 22.362], [3.892, 2.652, 21.883], [9.162, 6.318, 19.784], [7.734, 7.894, 22.363], [4.016, 2.908, 19.757], [1.363, 6.144, 22.073], [0.668, 6.723, 16.57], [7.615, 1.616, 15.524], [10.441, 0.706, 19.7], [9.156, 2.466, 19.619], [9.099, 4.402, 23.839], [3.895, 9.642, 21.877], [1.362, 2.645, 22.072], [3.341, 0.993, 20.166], [3.193, 7.687, 17.381], [2.999, 4.629, 20.155], [0.226, 2.948, 18.364], [0.888, 0.689, 17.871], [4.916, 5.859, 18.487], [10.394, 9.644, 23.469], [1.325, 7.764, 18.259], [1.044, 7.892, 23.889], [1.038, 0.896, 23.891], [5.144, 2.645, 23.468], [6.253, 4.843, 16.434], [1.042, 4.392, 23.89], [8.368, 4.382, 20.132], [3.851, 7.895, 23.832], [3.751, 9.51, 19.729], [10.393, 2.645, 23.466], [6.446, 7.922, 18.526], [1.552, 7.307, 13.823], [4.354, 8.918, 16.287], [6.618, 9.643, 22.07], [9.141, 6.146, 21.881], [5.97, 1.862, 14.052], [9.217, 4.334, 16.192], [7.128, 5.663, 13.389], [8.288, 9.919, 16.039], [0.385, 5.768, 18.909], [4.275, 7.235, 14.824], [10.314, 10.21, 14.705], [2.677, 9.283, 15.052], [0.396, 9.266, 17.092], [3.985, 6.285, 19.982], [3.113, 8.088, 13.778], [1.374, 1.317, 13.152], [4.152, 5.368, 16.141], [2.494, 1.461, 17.065], [2.394, 4.461, 16.849], [4.807, 2.755, 17.897], [7.907, 9.307, 18.137], [10.449, 2.306, 15.251], [7.716, 6.206, 18.319], [7.723, 6.089, 15.361], [8.912, 2.515, 16.322], [4.068, 1.924, 16.478]]}, "structure_after_r2SCAN": {"cell_angstrom": [10.5, 10.5, 29.0], "elements": "Si Si O O Si O O Si O Si Si Si O O O O Si Si O O O O Si O O O O O Si O Si O O O O O Si O Si O Si O O O O O O O O O Si O Si Si Si Si O Si O O O O O Si Si O O O O O O Si O O O O O O Hf O O O O O Hf O O Hf O Hf O O Hf O O O Hf Hf O Hf Hf O O Hf O O O O Hf Hf O Hf Hf Hf O O O O Hf O O O O O O O Hf O Hf Hf O O Hf O O O O Hf Hf Hf O Hf O O Y O O Y O O O O O Ge Ge O Y O O O O O O Y Ge Ge", "tags": "1001111011100101110100101010010110101001110001111110100011100001001110101122122121122222211111211212222112122221212111122211111121222121212111221111111111111111111111", "positions_angstrom": [[6.606, 4.717, 12.273], [10.06, 7.42, 6.205], [2.42, 7.739, 7.344], [3.454, 7.912, 9.634], [0.198, 1.211, 13.982], [0.675, 3.559, 9.287], [6.872, 5.152, 10.685], [6.4, 3.985, 6.752], [5.535, 10.213, 10.502], [2.597, 1.587, 11.865], [9.188, 0.925, 11.627], [7.18, 6.887, 5.899], [9.618, 8.591, 7.257], [6.264, 10.371, 13.087], [2.889, 2.609, 8.268], [0.536, 9.467, 9.505], [10.086, 3.45, 10.454], [7.839, 4.711, 9.449], [6.654, 5.325, 5.809], [10.241, 4.855, 11.289], [2.307, 5.9, 5.548], [6.117, 7.909, 5.168], [3.717, 4.51, 11.377], [0.992, 3.598, 6.742], [4.264, 4.261, 9.87], [8.722, 7.001, 5.339], [1.067, 6.562, 9.721], [6.251, 1.048, 8.315], [8.091, 9.01, 7.622], [4.926, 4.733, 12.45], [3.432, 8.661, 8.194], [2.153, 0.879, 10.467], [9.923, 9.994, 11.756], [0.709, 1.144, 8.189], [8.587, 3.366, 9.916], [4.889, 4.062, 7.321], [10.112, 6.199, 10.34], [2.571, 5.163, 8.022], [4.986, 8.916, 5.793], [1.634, 8.331, 11.486], [1.571, 0.152, 9.137], [9.672, 7.568, 11.083], [0.806, 8.001, 5.301], [0.138, 6.085, 6.966], [6.625, 2.439, 6.17], [4.272, 8.752, 12.347], [7.838, 0.914, 10.745], [6.941, 8.019, 16.478], [9.166, 1.301, 13.223], [8.965, 5.877, 9.257], [2.337, 7.171, 10.552], [2.778, 10.134, 8.186], [0.175, 8.838, 10.958], [1.266, 2.675, 8.076], [3.678, 4.028, 8.388], [6.469, 0.862, 6.691], [2.938, 5.938, 11.405], [5.053, 10.168, 12.075], [7.049, 3.208, 12.526], [7.447, 4.266, 7.951], [7.717, 10.283, 6.634], [4.834, 8.659, 7.4], [3.55, 8.438, 5.107], [6.82, 0.214, 9.657], [1.484, 5.181, 6.796], [7.299, 7.582, 7.384], [2.799, 3.213, 11.758], [7.743, 9.485, 9.115], [5.04, 2.888, 15.025], [5.354, 0.035, 5.766], [4.01, 0.922, 12.289], [2.321, 7.546, 5.729], [6.527, 3.724, 19.904], [5.507, 0.368, 15.926], [4.686, 4.53, 23.877], [7.131, 8.024, 23.925], [8.704, 1.038, 20.284], [7.451, 6.272, 22.113], [8.568, 1.024, 22.393], [11.043, 8.217, 19.665], [4.73, 6.269, 21.917], [9.543, 7.974, 15.237], [2.77, 9.818, 18.737], [9.984, 9.772, 21.916], [8.568, 4.523, 22.399], [9.938, 8.025, 23.874], [4.685, 1.025, 23.868], [3.319, 8.021, 22.395], [7.126, 1.02, 23.918], [1.193, 4.792, 17.113], [5.741, 9.558, 18.226], [8.633, 3.012, 18.034], [9.782, 9.817, 19.812], [8.597, 7.997, 20.311], [9.932, 1.026, 23.869], [5.845, 7.992, 20.218], [1.007, 8.367, 15.231], [11.232, 6.272, 23.502], [3.39, 7.697, 20.155], [3.319, 4.524, 22.399], [5.984, 9.77, 23.496], [7.45, 2.774, 22.111], [2.204, 9.773, 22.115], [7.308, 4.563, 18.27], [10.117, 1.089, 17.191], [7.13, 4.519, 23.928], [10.272, 2.014, 11.118], [9.978, 2.778, 21.917], [5.982, 6.271, 23.504], [3.316, 1.024, 22.397], [4.729, 2.78, 21.918], [9.935, 6.406, 19.788], [8.571, 8.022, 22.398], [4.78, 3.0, 19.751], [2.2, 6.272, 22.108], [1.264, 6.856, 16.574], [8.126, 1.651, 15.679], [11.173, 0.816, 19.664], [9.888, 2.597, 19.608], [9.936, 4.53, 23.874], [4.732, 9.77, 21.912], [2.199, 2.773, 22.107], [4.095, 1.1, 20.189], [3.88, 7.724, 17.457], [3.844, 4.774, 20.178], [0.937, 3.079, 18.316], [1.556, 0.758, 17.81], [5.843, 6.058, 18.706], [11.231, 9.772, 23.504], [2.015, 7.87, 18.239], [1.881, 8.02, 23.924], [1.875, 1.024, 23.926], [5.981, 2.773, 23.503], [6.768, 4.932, 16.379], [1.879, 4.52, 23.925], [9.193, 4.499, 20.198], [4.688, 8.023, 23.867], [4.472, 9.63, 19.726], [11.23, 2.773, 23.501], [7.156, 7.994, 18.606], [2.068, 7.309, 13.873], [5.008, 8.859, 16.297], [7.455, 9.771, 22.105], [9.978, 6.274, 21.916], [6.722, 1.746, 13.998], [9.804, 4.45, 16.23], [7.192, 5.691, 13.437], [8.839, 9.968, 16.159], [1.134, 5.874, 18.865], [4.887, 7.263, 14.755], [10.682, 10.264, 14.707], [3.258, 9.284, 15.119], [1.012, 9.357, 17.081], [4.762, 6.459, 20.055], [3.613, 8.105, 13.832], [1.49, 1.296, 13.013], [4.752, 5.046, 15.396], [3.031, 1.497, 16.779], [2.945, 4.587, 16.391], [5.251, 2.776, 17.811], [8.604, 9.406, 18.229], [10.739, 2.428, 15.032], [8.49, 6.299, 18.303], [8.159, 6.264, 15.286], [9.473, 2.605, 16.352], [4.68, 1.854, 16.403]]}, "run_times": ["melt and quench of 2 cells with the learned potential PET-MAD, 64 runs (166 atoms): 2,985 to 5,822 s each on 4 vCPUs (AMD EPYC, Intel Xeon).", "r²SCAN relaxation, 128 runs (166 atoms): 103 to 894 s each on 16 vCPUs (AMD EPYC, Intel Xeon).", "HSE06 single point, 4 runs (166 atoms): 470 to 863 s each on 16 vCPUs (AMD EPYC, Intel Xeon)."]}